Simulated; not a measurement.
{"formula": "La2NiO4", "space_group": "Cmce", "property": "barrier to an ion's migration", "of": {"ion": "Ni", "charge": 2, "mechanism": "vacancy", "path": "the easiest"}, "method": {"name": "HSE06 in a supercell, on paths from nudged elastic bands in the learned potential PET-OMat", "program": "The DFT code, with UPET 0.3.1 and ASE 3.30 for the paths", "known_error": "In our tests on 21 barriers of charged defects in insulators, nearly all of them vacancies, HSE06 missed the measured one by 0.16 eV on average and was too low in 17, where r²SCAN missed by 0.13 eV; the highest of those barriers is about 2.7 eV; none of those tests was on a magnet."}, "notes": ["The barrier is the least energy, above the lowest form of one isolated vacancy, at which the hops that were found join into an endless path. The energy to make the vacancy, its binding to other defects, and zero-point motion are left out.", "The potential's own figures and the size corrections come from structures that the learned potential PET-OMat relaxed and DFT didn't. The potential was trained on PBE, and has no notion of charge.", "Each energy has its own size correction, for the strain between the defect and its periodic copies, which the potential finds in a cell of 252 atoms. By a sum over point charges, the charge's interaction with its copies makes the barrier too high by about 0.8 eV divided by the static permittivity, which wasn't calculated.", "HSE06 samples the supercell's whole zone with one special k-point.", "Fixed settings of the search for hops, unless a run says otherwise: BFGS relaxes the defect's forms to 0.015 eV/Å or for 150 steps, whichever comes first. Each hop is first relaxed halfway along, in up to 5 of the roomiest ways past the atoms in between. Only hops that may bear on a barrier, and a few more, get a band, by one of those ways. Another way gets one only if its middle lies below that band's top, so a lower way can be missed. A band starts with 5 to 9 images between its ends, and has springs of 1 eV/Å² and the improved tangent. FIRE moves it to 0.3 eV/Å or for 25 steps, and then, with its top image climbing and looser limits for the others, to 0.04 eV/Å or for 80 steps. A band that passes a resting place is split there. A top image that hasn't settled is then moved on its own, by BFGS. A hop is given up if its ends relax to other places, if over 0.12 eV/Å is left on its top image, or if an atom jumps over 2.2 Å between images. In a larger cell BFGS relaxes each form and saddle to 0.01 eV/Å or for 110 steps, with a saddle kept from moving along its band. Any band still running 120 minutes into the search is stopped, and so is any relaxation at 180 minutes.", "Fixed settings of DFT's correction of a hop: it takes up to 10 quasi-Newton steps, which start from the potential's force constants and move no atom over 0.2 Å. They end once the next is predicted to change the energy by under 0.02 eV, or 0.06 after the last that is allowed, and that change is added. A saddle whose first forces reach 0.15 eV/Å (rms) is also tested by a step off it, if any step is left. HSE06 takes its own such steps after the semilocal functional's, from that one's geometry and force constants wherever it has settled the cell.", "The remaining notes are on the crystal's structure and ground state.", "In our tests on oxides of divalent Mn or Ni, the gap in r²SCAN with a U was mostly too narrow, by up to 1.8 eV.", "r²SCAN+U can choose the wrong magnetic order, or give one to a crystal that really has none."], "caution": "Some of these results are doubtful; see the notes after them.", "structure": {"cell": {"a": 5.475, "b": 12.444, "c": 5.609}, "sites": [["La", "8f", 0, 0.1366, 0.4874], ["Ni", "4a", 0, 0, 0], ["O", "8e", 0.25, 0.4865, 0.25], ["O", "8f", 0, 0.1778, 0.0527]], "relaxed_in": "r²SCAN+U (U = 2.4 eV on Ni)", "starting_structure": "a measured one from the Crystallography Open Database"}, "values": {"barrier_eV": 4.14, "path_crosses_the_crystal": "in the ac plane", "hops_calculated_in_DFT": [{"between": "two Ni sites", "length_Å": 3.92, "direction": "along ⟨101⟩", "saddle_above_the_lowest_form_eV": 4.14}], "neighbours_of_the_moving_ion": {"at_the_limiting_saddle": "4 O at 1.99 to 2.17 Å, 2 more O at 2.55 to 2.75 Å and 4 La at 2.83 to 2.95 Å", "nearest_other_atom_there": "O at 3.43 Å", "nearest_O_when_it_is_on_its_lattice_site": "6 at 1.97 to 2.23 Å"}, "size_correction_in_the_barrier_eV": -0.26, "by_the_learned_potential_alone": {"barrier_eV": 4.15, "energies_along_the_limiting_hop_without_size_correction_eV": [0.0, 0.17, 1.2, 2.35, 4.42, 3.49, 1.29, 0.27, 0.0], "limiting_hop_bows_by_Å": 0.2}}, "ground_state": {"method": "r²SCAN+U", "program": "dft", "energy_above_hull_meV_per_atom": 10, "magnetic_order": "antiferromagnetic"}, "notes_on_the_results": {"notes": ["The supercell has 84 atoms and repeats every 11.2 Å, with the crystal's lattice held. The vacancy is made by removing Ni²⁺, against a uniform background charge, so no polaron goes with it. The lattice is r²SCAN+U's, and HSE06's own could give another barrier. The potential has no notion of charge, so its own energies may be those of another charge.", "For comparison, r²SCAN+U by the DFT code puts the limiting saddle 4.40 eV above the same form of the vacancy, with the same correction for the cell's size, where HSE06 has 4.14.", "The supercell's net moment is 2.0 μB with the vacancy at rest, and 2.0 at the saddle, where the moving Ni has 1.6. Each was started from one pattern of spins, and other states of the spins or orbitals, which weren't searched, could shift the barrier. Hops that differ only in the spins of their two sites count as one, so another of them may be lower.", "On the vacancy as r²SCAN+U had relaxed it, HSE06 found forces of 0.11 eV/Å (rms), and took 1 step, which moved atoms by up to 0.05 Å. On the saddle as r²SCAN+U had relaxed it, HSE06 found forces of 0.13 eV/Å (rms), and took 1 step, which moved atoms by up to 0.07 Å.", "For such a defect a potential can be much farther from DFT than for a simple ion in a salt. The potential's own barrier is rough, as any over 3 eV is, since a potential learns few cells that are so squeezed. To the potential this lattice is squeezed, with a mean pressure of 2.6 GPa, which can shift its own values. PET-OMat learned the oxides and fluorides of Ni with a Hubbard U. PET-OMat takes no spins as input, and learned mostly from parallel ones.", "In the supercell the potential has 4.42 eV for the saddle that limits its own easiest path, and on the same structures, with no atom moved, a second potential, MACE-MPA-0, has 4.77 eV.", "The search follows a limited number of forms and hops, and can miss a lower path. Of 3 candidate hops, 1 was followed to a saddle."]}, "run_times": {"this_property": ["PBEsol+U single point (14 atoms, 3×3×3 k-mesh, spin-polarised): 8 s on 4 vCPUs (AMD EPYC).", "HSE06 single point, 6 runs (spin-polarised): from 2.0 min (14 atoms, 36 k-points) to 31 min (83 atoms, 1 k-point, charged cell) on 16 vCPUs (AMD EPYC), summing to 1.8 h.", "r²SCAN+U single point (14 atoms, 36 k-points, spin-polarised): 14 s on 4 vCPUs (AMD EPYC).", "r²SCAN+U single point, 7 runs (83 atoms, 1 k-point, spin-polarised, charged cell): 23 to 61 s each on 16 vCPUs, summing to 3.8 min.", "The learned potential PET-OMat, relaxations and nudged elastic bands for a vacancy's hops, then single points of the smaller cell in MACE-MPA-0 (83 atoms, at least 1 path, minima and saddles relaxed again with 251 atoms): 5.2 min on 16 vCPUs (AMD EPYC).", "The learned potential PET-OMat, finite-difference Hessian to precondition DFT's steps, 2 runs (83 atoms): 67 to 69 s each on 4 vCPUs (AMD EPYC).", "Together these used 31 vCPU-hours."]}}